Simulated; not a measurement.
{"formula": "Rb4Mg3Cl10", "space_group": "I4/mmm", "property": "effective masses", "method": {"name": "r²SCAN+rVV10 without spin–orbit coupling or phonons, as the bare bands' conductivity masses, averaged over each edge's carriers at 300 K", "program": "The DFT code and BoltzTraP2 26.3.1", "known_error": "We have no test on bands as narrow as its holes', whose masses depend strongly on the functional, and whose real carriers often hop as small polarons, while in our tests the electrons' masses of 12 semiconductors were 8% off HSE06's."}, "notes": ["A carrier's mass is the harmonic mean over directions.", "The distance to the next band is the least at one k-point, among the states within 0.1 eV of the edge.", "Coordinates of k are in the reciprocal axes of the conventional cell.", "The remaining notes are on the crystal's structure and ground state.", "The gap of a halide in r²SCAN+rVV10 is typically 25 to 35% too narrow, by our tests."], "values": {"electron_mass_mₑ": 0.45, "electron_masses_by_direction_mₑ": {"in the ab plane": 0.4, "along c": 0.64}, "electron_density_of_states_mass_mₑ": 0.45, "effective_density_of_conduction_states_at_300_K_per_cm3": 7.5e+18, "conduction_bottom_at": "Γ", "distance_to_the_next_conduction_band_eV": 0.29, "hole_mass_mₑ": 3.4, "hole_masses_by_direction_mₑ": {"in the ab plane": 2.3, "along c": 41}, "hole_density_of_states_mass_mₑ": 5.2, "effective_density_of_valence_states_at_300_K_per_cm3": 2.9e+20, "valence_top_at": "zone-boundary point k = (0.5, 0.5, 0)", "distance_to_the_next_valence_band_eV": 0.0}, "structure": {"cell": {"a": 4.967, "c": 35.889}, "sites": [["Rb", "4e", 0, 0, 0.2989], ["Rb", "4e", 0, 0, 0.4317], ["Mg", "2a", 0, 0, 0], ["Mg", "4e", 0, 0, 0.1399], ["Cl", "4c", 0, 0.5, 0], ["Cl", "4e", 0, 0, 0.0694], ["Cl", "4e", 0, 0, 0.2086], ["Cl", "8g", 0, 0.5, 0.1374]], "relaxed_in": "r²SCAN+rVV10", "starting_structure": "a calculated one from the Alexandria database"}, "ground_state": {"method": "r²SCAN+rVV10", "program": "dft", "energy_above_hull_meV_per_atom": 0, "magnetic_order": "none"}, "run_times": {"this_property": ["r²SCAN+rVV10 single point with band energies, 6 runs (17 atoms, 25 k-points): from 7 s (bands at 22 k-points) to 37 s (bands at 320 k-points) on 16 vCPUs (Intel Xeon), summing to 2.0 min.", "r²SCAN+rVV10 single point with band energies (17 atoms, 25 k-points, bands at 1 k-point): 5 s on 4 vCPUs (AMD EPYC).", "BoltzTraP2, band interpolation and Boltzmann transport (17 atoms, 9 bands, 267 irreducible k-points): 10 s on 4 vCPUs (AMD EPYC).", "Together these used 33 vCPU-minutes."]}}